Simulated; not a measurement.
{"formula": "FeRhP6", "space_group": "C2/m", "property": "relaxed structure and formation energy", "method": {"name": "r²SCAN", "program": "dft", "known_error": "On magnetic metals in our tests, it missed measured formation enthalpies by 0.08 eV per atom and volumes by 2% on average. Its competing phases and elements may have used any of our builds. Put on one zero, their energies agreed within 0.13 meV per atom in nine of ten, but about one magnetic run in fifty ended in another state."}, "notes": ["A learned potential took the relaxation's first steps, and DFT finished it. No distortion of lower symmetry was looked for, except any that an order of spins or orbitals brings, so the crystal may be unstable against one.", "The hull is built from a list of measured and predicted phases of these elements, in the same method. Most of those were relaxed by a learned potential and then loosely by DFT, which in a few left the potential's cell as it was.", "In our tests the cohesive energies of 22 transition metals missed by 0.4 eV per atom on average, and a compound carries its elements' errors in proportion.", "A label such as P1 counts that element's sites, in the structure's order.", "Our list of phases has no other structure of this formula, so none was compared.", "r²SCAN puts the magnetic metals Cr, Fe and Co too low in energy beside many of their compounds, so one that has been made can seem unstable, most of all where that element is among its competing phases. In our tests, the formation energies of CoSb, Co₂P, Zr₂Co, HfCo₂, FeGe, FeSi and Cr₃Si lay about 0.1 to 0.2 eV per atom above measured ones, but those of Pt's alloys with Cr or Fe (CrPt₃, FePt, FePt₃ and Fe₃Pt) lay about as far below.", "r²SCAN can give a metal moments that are too large, or that the real one lacks, and can choose the wrong order."], "caution": "Some of these results are doubtful; see the notes after them.", "values": {"formation_energy_eV_per_atom": -0.482, "energy_above_hull_meV_per_atom": 44, "cohesive_energy_eV_per_atom": 4.28, "band_gap_eV": 0.0, "states_at_fermi_level_per_eV_per_atom": 0.08, "unenhanced_sommerfeld_coefficient_mJ_per_K2_per_mol_of_atoms": 0.19, "density_g_per_cm3": 4.65, "volume_Å3_per_atom": 15.37, "magnetic_order": "antiferromagnetic", "kind_of_order_is_decided_in_this_method": true, "net_moment_μB_per_formula_unit": 0.0, "dimensions_of_bonding": 3, "is_polar": false, "nearest_neighbours_Å": {"Fe–P": 2.24, "P–P": 2.24, "Rh–P": 2.33}, "neighbours": {"Fe": "6 P (2 at 2.24, 2 at 2.25 and 2 at 2.28 Å) [FeP₆ octahedron, angles 82 to 98°]", "Rh": "6 P (2 at 2.33, 2 at 2.35 and 2 at 2.36 Å) [RhP₆ octahedron, angles 82 to 98°]", "P1": "2 P at 2.24 and 2.30 Å and 2 Rh at 2.33 Å", "P2": "2 P at 2.24 and 2.30 Å and 2 Fe at 2.28 Å", "P3": "2 P at 2.25 and 2.30 Å, 1 Fe at 2.25 Å and 1 Rh at 2.35 Å", "P4": "1 Fe at 2.24 Å, 2 P at 2.24 and 2.31 Å and 1 Rh at 2.36 Å"}, "shortest_distances_of_other_pairs_Å": {"Fe–Rh": 3.94, "Fe–Fe": 3.95, "Rh–Rh": 3.95}, "lowest_mixture_of_other_formulas": [{"formula": "RhP3", "space_group": "Im-3", "share_of_atoms": 0.5, "formation_energy_eV_per_atom": -0.667, "structure_is_from": "the Materials Project"}, {"formula": "FeP4", "space_group": "C2/c", "share_of_atoms": 0.312, "formation_energy_eV_per_atom": -0.353, "structure_is_from": "the Materials Project"}, {"formula": "FeP2", "space_group": "Pnnm", "share_of_atoms": 0.188, "formation_energy_eV_per_atom": -0.433, "structure_is_from": "the Materials Project"}], "energy_above_that_mixture_meV_per_atom": 44}, "structure": {"cell": {"a": 11.128, "b": 7.9, "c": 7.885, "beta": 134.78}, "sites": [["Fe", "4e", 0.25, 0.25, 0], ["Rh", "4f", 0.25, 0.25, 0.5], ["P", "4i", 0.138, 0, 0.2807], ["P", "4i", 0.1458, 0, 0.9971], ["P", "8j", 0.0078, 0.3543, 0.6502], ["P", "8j", 0.1463, 0.3579, 0.1383]], "relaxed_in": "r²SCAN", "before_relaxation": {"source": "a calculated one from the Alexandria database", "space_group": "C2/m", "cell": {"a": 11.107, "b": 7.892, "c": 7.896, "beta": 134.63}, "sites": [["Fe", "4e", 0.25, 0.25, 0], ["Rh", "4f", 0.25, 0.25, 0.5], ["P", "4i", 0.1391, 0, 0.2766], ["P", "4i", 0.1464, 0, 0.9939], ["P", "8j", 0.011, 0.3544, 0.654], ["P", "8j", 0.1455, 0.3567, 0.1345]]}}, "notes_on_the_results": {"notes": ["The states at the Fermi level are averaged over about 0.1 eV. Its bands overlap so little that this average may be what gives it most of them, so they and the Sommerfeld coefficient are only rough.", "Through its 6 P, Fe shares corners with 2 Fe (Fe–P–Fe 120°) and 4 Rh. Through its 6 P, Rh shares corners with 4 Fe and 2 Rh (Rh–P–Rh 116°).", "The formation energy is relative to ferromagnetic bcc Fe, fcc Rh and black P (measured enthalpies usually start from red P or else from white P, which lies higher).", "It has no gap, as the valence and conduction bands overlap, by at least 0.12 eV.", "Its bands, in r²SCAN, touch or overlap only slightly, and that functional can close a real gap."]}, "run_times": {"relaxation_and_ground_state": ["The learned potential PET-OMat, first guess at the structure, which DFT may not use (16 atoms): 10 s on 4 vCPUs (AMD EPYC).", "r²SCAN single point, 2 runs (16 atoms): 13 s (5×5×5 k-mesh, light settings) and 14 s (32 k-points, spin-polarised) on 4 vCPUs (AMD EPYC).", "r²SCAN single point, 22 runs (spin-polarised): from 8 s (16 atoms, 108 k-points, light settings) to 2.9 min (64 atoms, 64 k-points, light settings) on 16 vCPUs (AMD EPYC), summing to 11 min.", "r²SCAN relaxation, 3 runs: from 15 s (16 atoms, 180 k-points, 6 steps) to 36 s (32 atoms, 90 k-points, spin-polarised, 5 steps) on 16 vCPUs (AMD EPYC), summing to 85 s.", "r²SCAN single point with band energies, 3 runs (32 atoms, 210 k-points, spin-polarised): from 60 s (bands at 27 k-points) to 94 s (bands at 152 k-points) on 16 vCPUs (AMD EPYC), summing to 3.7 min.", "Together these used 4.4 vCPU-hours."]}}